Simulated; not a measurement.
{"formula": "CaPu2B10O19", "space_group": "C2", "property": "magnetic ground state among collinear orders", "method": {"name": "r²SCAN", "program": "dft", "known_error": "On compounds of Ce, Yb and the actinides in our tests, it told rightly whether a magnet has a net moment or is an antiferromagnet in 29 of 41, and gave moments to 30 of 43 that have no magnetic order."}, "notes": ["The moments are spins alone, and a site's is that within a sphere whose radius is about 0.4 of its atom's shortest bond.", "The values with spin–orbit coupling rest on a further run, with no atom moved and the spins started along c. All the others leave it out. A small change in an actinide's spin doesn't show that the coupling matters little.", "A partly filled 5f shell has several states in r²SCAN, and a calculation can end in one that is up to 0.1 eV per atom above the lowest, with another gap and another ranking of the magnetic orders.", "The moments on plutonium are the spins alone, without the orbital moment, which opposes the spin and is usually as large or larger. The real moments on plutonium, and their order, may be quite different, or they may vanish. With five 5f electrons plutonium's real moment is about 1 μB at most, and with six it is zero, so a larger spin here doesn't mean a larger real moment.", "r²SCAN puts the filled 5f levels of plutonium too high and the empty ones too low, so the real gap may be much wider than r²SCAN's, as it was by 1.5 to 2 eV in our tests of three dioxides.", "With spin–orbit coupling a gap in r²SCAN is usually too narrow, so it needn't be nearer the real one than the gap without."], "caution": "Some of these results are doubtful; see the notes after them.", "values": {"magnetic_order": "ferromagnetic", "kind_of_order_is_decided_in_this_method": false, "net_moment_μB_per_formula_unit": 10.0, "magnetisation_T": 0.36, "site_moments_μB": {"Pu": 4.33}, "with_spin_orbit": {"sizes_of_spin_moments_μB": {"Pu": 4.17}, "net_spin_moment_μB_per_formula_unit": 9.69}, "without_it_on_the_same_k_points": {"sizes_of_spin_moments_μB": {"Pu": 4.33}, "net_spin_moment_μB_per_formula_unit": 10.0}, "list_of_orders": [{"order": "parallel spins", "energy_meV_per_magnetic_atom": 0}, {"order": "spins opposed in none of the Pu–Pu pairs at 4.30 Å, none at 4.64 Å and all at 7.44 Å", "energy_meV_per_magnetic_atom": 0.1}, {"order": "spins opposed in all of the Pu–Pu pairs at 4.30 Å, none at 4.64 Å and none at 7.44 Å", "energy_meV_per_magnetic_atom": 0.2}, {"order": "spins opposed in all of the Pu–Pu pairs at 4.30 Å, none at 4.64 Å and all at 7.44 Å", "energy_meV_per_magnetic_atom": 0.2}]}, "structure": {"cell": {"a": 10.93, "b": 6.527, "c": 9.064, "beta": 91.56}, "sites": [["Ca", "2a", 0, 0.0065, 0], ["Pu", "4c", 0.16, 0.1974, 0.6431], ["B", "4c", 0.0411, 0.5139, 0.3408], ["B", "4c", 0.0693, 0.8838, 0.3742], ["B", "4c", 0.113, 0.7536, 0.7711], ["B", "4c", 0.1754, 0.2049, 0.2931], ["B", "4c", 0.2327, 0.2126, 0.0275], ["O", "2b", 0, 0.9574, 0.5], ["O", "4c", 0.0126, 0.9001, 0.755], ["O", "4c", 0.0721, 0.3124, 0.3706], ["O", "4c", 0.0711, 0.5444, 0.7213], ["O", "4c", 0.1152, 0.6686, 0.3881], ["O", "4c", 0.1453, 0.1938, 0.1362], ["O", "4c", 0.147, 0.7445, 0.9288], ["O", "4c", 0.182, 0.0024, 0.3634], ["O", "4c", 0.1923, 0.1903, 0.8875], ["O", "4c", 0.2139, 0.8211, 0.6813]], "relaxed_in": "r²SCAN", "starting_structure": "a guess, made by putting other elements into another crystal's structure, and relaxing or resizing it with learned potentials"}, "ground_state": {"method": "r²SCAN", "program": "dft", "energy_above_hull_meV_per_atom": 0}, "notes_on_the_results": {"notes": ["By their coarse meshes of k-points, the list's energies can be several meV off.", "The lowest orders that were compared lie within 1 meV per magnetic atom of each other, so in this method the crystal would order only below about 10 K, if at all, unless other pairs of spins couple more strongly.", "The magnetic order is undecided, since the lowest states are too close to rank with confidence. One of them has opposed spins and no net moment, and the values are for another.", "This is the lowest state found from nine collinear starts. The list's distances and energies, per Pu, are from rougher runs with fewer k-points, on the structure relaxed from parallel spins. With the full k-points, and relaxed only where that promised a gain, the best other state lies within 0.1 meV per Pu of it. In the rougher runs, an opposed order at +0.5 meV per Pu has a gap in r²SCAN that is 0.08 eV wider than parallel spins'. The list leaves out further states, from +0.5 up."]}}